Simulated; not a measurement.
{"material": "amorphous HfAl₂O₅", "defect": "Ga in place of Al", "method": "These results are calculated by density functional theory, in the hybrid HSE06 unless a key names another functional. The film is modelled by 6 periodic cells, with no surface, which were chosen from 8 for a low energy and a wide gap. First the learned potential PET-MAD-S 1.6 quenched them from the melt at about 70 K/ps, with springs to keep hot anions from pairing. r²SCAN then aged each by keeping whichever of over 100 local disturbances lowered it, and r²SCAN+rVV10 relaxed it to zero stress. Plain r²SCAN then relaxed its atoms once more. Each site is a random Al atom of a cell. The film only relaxes about the defect, and isn't melted or annealed with it, so an impurity that was there during growth may be bonded otherwise. Our plane-wave PAW DFT code relaxed each charge at fixed volume and spin, first in r²SCAN (500 eV) from distorted starts and from the neighbouring charges' structures, and then in HSE06 (450 eV) from the best of those, at the k-point (¼, ¼, ¼), with Γ too for the band edges. Spin–orbit coupling and zero-point motion are left out. Charged cells have Kumagai and Oba's correction, and vertical levels that of Gake et al., both in our own code, with the film's dielectric constants from perturbation theory in r²SCAN, at Γ in one to three of its cells.", "known_error": "In our tests, mostly on vacancies, H and main-group guests in oxides and nitrides, a site's thermodynamic level in HSE06 moved by 0.05 eV in VASP at the same structures (root mean square), by 0.2 in a cell four times as large, and by 0.2 with 60% more starts, which moved a mean of six sites by 0.1. Most hardly moved, and a few by 1 eV or more. Those starts moved HSE06's vertical levels by 0.4 eV, and formation energies in both HSE06 and r²SCAN by 0.2, apart from two sites in Si₃N₄. Where we compared them, HSE06's gaps of such cells lay from about 1.5 eV under measured ones (SiO₂ and AlN) to about 1 over (Nb₂O₅), so whether a level near an edge is in a real film's gap isn't settled.", "check_against_measurements": "In HSE06, eleven vertical levels in amorphous oxides were 0.9 eV from measured absorption, photoemission and detrapping energies (root mean square), which misses our bar of 0.6, though an absorption also has the attraction that these leave out. The error in a change was 1.2 eV, against 2.1 for predicting none. HSE06's thermodynamic levels in two silicate glasses failed against redox potentials in melts: under 80% of pairs were in order, and changes were worse than predicting none. A melt compensates each charge and these cells don't, and the errors follow the defect's charge, by about 1 eV for each unit.", "definitions": "A level is the Fermi level at which two relaxed charges are equal in energy, whatever barrier lies between them. A vertical level keeps the atoms of its first charge, and has no attraction between electron and hole. Each method's edges are its own highest filled and lowest empty levels of the same cell with nothing added. They can be tail states, and they and the film's own traps can lie on the miscoordinated atoms that a fast quench leaves. U is the level at which a charge gains an electron less that at which it loses one. It is given only at sites where every carrier is on or beside the defect, and the spin on the Ga changes in both steps with no bond between anions made or broken, so its mean needn't be the difference of the mean levels. A carrier counts as spread if under about half of it lies in a sphere of 15 atoms' volume. So small a cell can't hold a shallow, hydrogen-like state. A state with no unpaired electron is spin-restricted. Each method has its own state of each charge, which is the lowest that it found, except that one with a spread carrier has to be 0.7 eV lower to count, and one with a carrier trapped elsewhere 0.5 eV. Charges that weren't tried can be lower, as the film itself can trap further carriers. A bond is any contact within 0.45 Å of the covalent radii's sum that no third atom bridges at over 80°. Formation energies have the Fermi level at the method's own valence edge, and exchange atoms with α-Ga and fcc Al. They leave out what the glass itself gained, where undoing the defect shows a gain. If the Ga held all the change, its formal valence would be the charge plus 3. An atom's spin or share is that in its Voronoi cell.", "charges_tried": ["+1", "0", "−1", "−2"], "site": "1 of 6", "place_angstrom": [6.03, 7.65, 1.26], "bonds_of_the_Al_that_was_there_in_r2scan": "O at 1.74, O at 1.77, O at 1.78, O at 1.80 Å", "the_host_cells_atoms_by_number_of_bonds_in_r2scan": {"Al": {"4": 7, "5": 19, "6": 2}, "Hf": {"5": 1, "6": 4, "7": 8, "8": 1}, "O": {"2": 2, "3": 48, "4": 20}}, "structure_before_relaxing_made_from_the_r2scan_host": {"lattice_angstrom": [[10.701, 0.429, -0.087], [0.432, 10.55, 0.058], [-0.091, 0.06, 11.03]], "positions_angstrom": {"Al1": [8.18, 1.33, 3.96], "Al2": [1.84, 8.14, 5.42], "Al3": [7.5, 6.1, 3.25], "Al4": [4.05, 1.26, 1.24], "Al5": [1.04, 1.0, 4.58], "Al6": [5.02, 3.07, 10.17], "Al7": [5.67, 1.06, 7.17], "Al8": [3.54, 5.79, 11.49], "Al9": [9.41, 4.62, 0.32], "Al10": [4.93, 4.91, 3.36], "Al11": [7.87, 7.43, 9.69], "Al12": [9.04, 1.75, 6.68], "Al13": [6.92, 3.25, 7.72], "Al14": [5.75, 8.58, 8.24], "Al15": [3.57, 0.97, 8.9], "Al16": [7.53, 7.32, 6.59], "Al17": [1.52, 2.68, 6.97], "Al18": [4.56, 9.72, 5.93], "Al19": [3.55, 9.8, 3.42], "Al20": [8.38, 9.15, 2.15], "Al21": [6.75, 5.09, 10.49], "Al22": [5.56, 7.41, 4.66], "Al23": [1.27, 4.99, 5.55], "Al24": [7.17, 3.0, 2.05], "Al25": [10.53, 2.21, 2.16], "Al26": [9.54, 9.46, 4.95], "Al27": [5.02, 1.67, 4.08], "Hf28": [1.59, 10.29, 7.63], "Hf29": [3.28, 8.94, -0.15], "Hf30": [6.68, 10.73, 10.71], "Hf31": [8.6, 4.65, 5.59], "Hf32": [10.26, 10.85, 10.45], "Hf33": [10.01, 4.77, 8.39], "Hf34": [0.98, 8.99, 2.26], "Hf35": [10.34, 6.63, 2.71], "Hf36": [1.98, 3.88, 2.41], "Hf37": [4.54, 4.37, 6.23], "Hf38": [2.85, 7.07, 8.22], "Hf39": [10.35, 7.93, 7.48], "Hf40": [1.39, 2.87, 10.62], "Hf41": [0.49, 6.99, 10.68], "O42": [7.77, 4.12, 0.75], "O43": [2.21, -0.12, 9.38], "O44": [5.91, 6.91, 2.87], "O45": [2.28, 8.47, 3.8], "O46": [3.92, 5.57, 7.66], "O47": [8.78, 2.19, 2.43], "O48": [4.36, 7.45, 0.81], "O49": [1.09, 3.23, 8.57], "O50": [11.25, 6.41, 8.71], "O51": [6.91, 9.18, 9.52], "O52": [6.84, 9.27, 1.28], "O53": [7.34, 1.5, 7.35], "O54": [7.25, 6.62, 4.98], "O55": [9.96, 6.26, 0.68], "O56": [0.4, 1.39, 6.24], "O57": [4.9, 4.82, 10.82], "O58": [1.22, 8.4, 8.51], "O59": [2.63, 2.28, 1.32], "O60": [0.47, 9.01, 6.15], "O61": [5.11, 2.75, 7.21], "O62": [5.61, 2.14, 0.77], "O63": [2.95, 10.68, 4.95], "O64": [8.56, 2.8, 5.08], "O65": [6.7, 4.52, 6.45], "O66": [4.15, 0.7, 2.89], "O67": [4.6, 5.9, 4.83], "O68": [1.1, 2.42, 3.57], "O69": [1.18, 7.02, 1.69], "O70": [2.02, 4.62, 0.33], "O71": [8.42, 10.05, 3.61], "O72": [3.07, 8.68, 6.64], "O73": [6.48, 3.74, 9.33], "O74": [4.26, 8.16, 9.1], "O75": [5.04, 10.22, 7.71], "O76": [9.79, 9.53, 1.17], "O77": [8.03, 0.95, 10.65], "O78": [5.19, 0.65, 5.5], "O79": [3.66, 5.06, 2.17], "O80": [6.91, 6.78, 0.01], "O81": [4.58, 10.53, 11.15], "O82": [8.78, 3.42, 7.53], "O83": [1.17, 5.21, 3.82], "O84": [10.11, 3.74, 10.13], "O85": [3.32, 2.5, 9.88], "O86": [9.06, 6.25, 7.04], "O87": [5.36, 1.34, 9.22], "O88": [10.69, 4.52, 6.23], "O89": [0.11, 0.19, 3.27], "O90": [10.96, 1.52, 0.46], "O91": [6.58, 1.87, 3.36], "O92": [1.4, 6.61, 6.29], "O93": [8.47, 5.59, 9.7], "O94": [8.94, 0.54, 5.42], "O95": [8.76, 8.59, 6.32], "O96": [2.52, 6.86, 10.29], "O97": [2.85, 9.69, 1.76], "O98": [2.57, 1.3, 7.43], "O99": [10.47, 8.35, 3.78], "O100": [6.9, 7.16, 8.23], "O101": [4.43, 3.36, 4.22], "O102": [6.62, 4.52, 2.99], "O103": [9.51, 8.24, 9.44], "O104": [2.5, 3.84, 6.05], "O105": [8.4, 7.4, 2.43], "O106": [5.84, 8.25, 6.37], "O107": [10.1, 0.73, 8.36], "O108": [1.08, 8.97, 11.05], "O109": [10.76, 3.94, 1.51], "O110": [9.09, 5.32, 3.73], "O111": [4.79, 8.92, 4.29], "Ga112": [6.03, 7.65, 1.26]}}, "gap_in_hse06_ev": 5.98, "gap_in_r2scan_ev": 4.72, "levels": [{"charges": "+1/0", "above_valence_edge_in_hse06_ev": 1.2, "below_conduction_edge_in_hse06_ev": 4.78, "above_valence_edge_in_r2scan_ev": 0.43, "notes_on_hse06": ["Here a carrier lies mainly on the film's atoms beyond the defect's first neighbours at charge +1, in a trap that the film has anyway or that the defect made."]}, {"charges": "0/−1", "above_valence_edge_in_hse06_ev": 5.18, "below_conduction_edge_in_hse06_ev": 0.8, "above_valence_edge_in_r2scan_ev": 4.77, "notes_on_hse06": ["Here a carrier lies mainly on the film's atoms beyond the defect's first neighbours at charge −1, in a trap that the film has anyway or that the defect made."]}, {"charges": "−1/−2", "above_valence_edge_in_hse06_ev": 5.47, "below_conduction_edge_in_hse06_ev": 0.51, "above_valence_edge_in_r2scan_ev": 4.01, "notes_on_hse06": ["Here a carrier lies mainly on the film's atoms beyond the defect's first neighbours at charge −1, in a trap that the film has anyway or that the defect made."]}], "vertical_levels": [{"from_charge": "−2", "to_charge": "−1", "above_valence_edge_in_hse06_ev": 3.24, "below_conduction_edge_in_hse06_ev": 2.74}], "states_in_hse06": [{"charge": "+1", "unpaired_electrons": 1, "carriers": "some trapped elsewhere in the film", "lowest_of_the_charges_tried_at_fermi_levels": "below 1.20 eV", "formation_energy_in_r2scan_ev": 2.57, "correction_included_in_hse06_ev": 0.17, "bonds_of_the_added_Ga": "O at 1.81, O at 1.83, O at 1.85, O at 1.88 Å", "atoms_with_most_spin": [{"atom": "O64", "spin": 0.81, "from_the_added_atom_angstrom": 6.5, "bonds": "Al at 1.86, Hf at 2.06 Å"}], "other_minima": [{"uncorrected_energy_over_this_in_hse06_ev": 0.44, "unpaired_electrons": 1}, {"uncorrected_energy_over_this_in_hse06_ev": 0.97, "unpaired_electrons": 1, "carriers": "on or beside the defect"}], "unpaired_electrons_tried_in_either_method": [1], "starts": {"HSE06": 3, "r²SCAN": 8}, "largest_force_ev_per_angstrom": 0.038, "relaxed_positions_of_atoms_that_moved_over_0.15_angstrom": {"Al12": [9.01, 1.49, 7.09], "Al15": [3.56, 0.92, 9.09], "Al17": [1.66, 2.62, 7.03], "Al26": [9.59, 9.59, 5.01], "O53": [7.28, 1.44, 7.48], "O56": [0.56, 1.37, 6.28], "O64": [8.83, 2.9, 4.66], "O82": [8.79, 3.33, 7.39], "O94": [8.89, 0.76, 5.49], "O98": [2.7, 1.27, 7.52]}}, {"charge": "0", "unpaired_electrons": 0, "lowest_of_the_charges_tried_at_fermi_levels": "above 1.20 eV and below 5.18 eV", "formation_energy_in_r2scan_ev": 2.99, "bonds_of_the_added_Ga": "O at 1.81, O at 1.83, O at 1.85, O at 1.86 Å", "unpaired_electrons_tried_in_either_method": [0], "starts": {"HSE06": 2, "r²SCAN": 9}, "largest_force_ev_per_angstrom": 0.018}, {"charge": "−1", "unpaired_electrons": 1, "carriers": "some trapped elsewhere in the film", "lowest_of_the_charges_tried_at_fermi_levels": "above 5.18 eV and below 5.47 eV", "formation_energy_in_r2scan_ev": 7.76, "correction_included_in_hse06_ev": 0.04, "bonds_of_the_added_Ga": "O at 1.81, O at 1.83, O at 1.83, O at 1.87 Å", "atoms_with_most_spin": [{"atom": "Hf36", "spin": 0.42, "from_the_added_atom_angstrom": 5.7, "bonds": "O at 2.07, O at 2.09, O at 2.11, O at 2.16, O at 2.18, O at 2.28 Å"}, {"atom": "Hf35", "spin": 0.27, "from_the_added_atom_angstrom": 4.8, "bonds": "O at 2.04, O at 2.06, O at 2.10, O at 2.13, O at 2.15, O at 2.16 Å"}], "other_minima": [{"uncorrected_energy_over_this_in_hse06_ev": 0.53, "unpaired_electrons": 1, "carriers": "on or beside the defect"}], "unpaired_electrons_tried_in_either_method": [1], "starts": {"HSE06": 2, "r²SCAN": 13}, "largest_force_ev_per_angstrom": 0.011, "relaxed_positions_of_atoms_that_moved_over_0.15_angstrom": {"Al2": [1.62, 8.1, 5.29], "Al4": [3.92, 1.27, 1.16], "Al12": [8.97, 1.52, 7.05], "Al15": [3.51, 0.9, 9.12], "Al17": [1.72, 2.59, 7.06], "Al24": [7.38, 3.13, 2.24], "Hf36": [1.85, 4.02, 2.44], "Hf41": [0.52, 6.84, 10.73], "O43": [2.04, -0.11, 9.41], "O53": [7.25, 1.44, 7.46], "O56": [0.62, 1.38, 6.25], "O62": [5.47, 2.03, 0.61], "O64": [8.16, 2.93, 4.9], "O65": [6.69, 4.64, 6.56], "O81": [4.46, 10.56, 10.97], "O83": [1.28, 5.31, 3.98], "O91": [6.58, 1.84, 3.19], "O94": [8.98, 0.7, 5.5], "O98": [2.73, 1.22, 7.52], "O99": [10.64, 8.38, 3.97], "O109": [10.76, 3.77, 1.33]}}, {"charge": "−2", "unpaired_electrons": 0, "carriers": "on or beside the defect", "lowest_of_the_charges_tried_at_fermi_levels": "above 5.47 eV", "formation_energy_in_r2scan_ev": 11.78, "correction_included_in_hse06_ev": 0.36, "bonds_of_the_added_Ga": "O at 1.97, O at 1.98, O at 2.00 Å", "other_minima": [{"uncorrected_energy_over_this_in_hse06_ev": 0.38, "unpaired_electrons": 2, "carriers": "some trapped elsewhere in the film"}, {"uncorrected_energy_over_this_in_hse06_ev": 0.51, "unpaired_electrons": 0, "carriers": "some trapped elsewhere in the film"}, {"uncorrected_energy_over_this_in_hse06_ev": 0.58, "unpaired_electrons": 2, "carriers": "some trapped elsewhere in the film"}], "unpaired_electrons_tried_in_either_method": [0, 2], "starts": {"HSE06": 4, "r²SCAN": 21}, "largest_force_ev_per_angstrom": 0.008, "relaxed_positions_of_atoms_that_moved_over_0.15_angstrom": {"Al3": [7.45, 6.19, 3.13], "Al7": [5.53, 1.11, 7.27], "Al8": [3.42, 5.58, 11.43], "Al12": [8.98, 1.52, 7.07], "Al15": [3.52, 0.96, 9.21], "Al17": [1.74, 2.6, 7.06], "Al20": [8.45, 9.35, 2.22], "Al26": [9.64, 9.58, 5.06], "Hf29": [3.49, 8.89, -0.05], "Hf32": [10.35, 10.64, 10.42], "Hf41": [0.59, 6.84, 10.73], "O48": [3.83, 7.14, 0.95], "O50": [11.09, 6.37, 8.69], "O52": [7.13, 10.07, 1.42], "O56": [0.67, 1.38, 6.27], "O64": [8.39, 2.94, 4.84], "O70": [1.86, 4.61, 0.35], "O71": [8.54, 10.12, 3.75], "O75": [5.15, 10.12, 7.72], "O76": [9.91, 9.6, 1.24], "O77": [8.18, 0.89, 10.35], "O79": [3.64, 4.81, 2.14], "O81": [4.5, 10.76, 10.97], "O94": [9.03, 0.72, 5.53], "O96": [2.5, 6.56, 10.05], "O98": [2.78, 1.26, 7.57], "O99": [10.56, 8.4, 3.88], "O105": [8.38, 7.59, 2.46], "O108": [1.21, 8.79, 11.1], "O109": [10.73, 3.8, 1.42], "Ga112": [5.66, 7.86, 1.15]}}]}